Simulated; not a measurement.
{"molecule": "AlH(tBu)", "what": "The cross section and rate for the ionisation of (tert-butyl)hydridoaluminium by electrons, with its polarisability, in the gas", "formula": "C4H10Al", "ligands": {"tBu": "tert-butyl"}, "about": "Each species is calculated as one molecule in vacuum, in its lowest form found. Molecules are chosen to fill series, and some have never been made.", "series": ["The ions of MH(tBu), in the gas", "The ions of Al(tBu)X, in the gas", "The ions of AlHX, in the gas", "The ions of AlHₙ(tBu), in the gas", "The ions of AlH₂₋ₙ(tBu)ₙ, in the gas"], "method": {"structure": "The lowest form found of the neutral, a doublet, from starts that the learned potential OrbMol-v2 proposed. It was relaxed in ωB97X-D3(BJ), in PySCF.", "cross_section": "The binary-encounter-Bethe (BEB) model of Kim and Rudd (Phys. Rev. A 50, 3954), a formula with no fitted constant, on the binding and kinetic energies of Hartree–Fock orbitals from PySCF 2.15.1. Those are in def2-TZVP. The level with the largest share (97%) of the orbital that ωB97X-D3(BJ)'s ion lacks is moved to ωB97M-V's vertical ionisation energy, as is any that lies above that, and the others keep Hartree–Fock's energies, which are often too deep. The rates depend strongly on those levels, so they're rougher than the peak. It's the total over all the ions that a collision gives, but leaves out excitation followed by autoionisation. Orbitals of like energies are listed together. Atoms beyond Ne have that basis uncontracted, and SBKJC core potentials, after Huo and Kim (Chem. Phys. Lett. 319, 576). Ionisation from those cores is left out.", "on_G₀W₀'s_levels": "The same sum, on ωB97X-D3(BJ)'s orbitals in that basis, with their binding energies from PySCF's G₀W₀ (density-fitted, by analytic continuation), and with no level moved. Each estimates a band of the photoelectron spectrum, without spin–orbit coupling, though beyond about 20 eV a real band often breaks up into satellites. Levels that DFT puts deeper than 40 eV only keep DFT's energies, and are marked so. A level's make-up is Löwdin's, in the free atoms' orbitals. Each spin has levels of its own, which only roughly stand for the ion's multiplets.", "dipole_and_polarisability": "ωB97M-V without its VV10 term, in PySCF, with all electrons in x2c-TZVPPall and diffuse functions. The polarisability is the electronic part alone, from the dipole in small static fields."}, "checks_against_measurements": ["On 13 measured peak cross sections of main-group molecules (etchants, CO2 and halides of Si, Ga, Ge and Sn), BEB on Hartree–Fock's levels is off by a mean of 1.54 Å² (20.6%), and it misses the limits that were set beforehand (20% in values, 50% in their differences, and 85% of those with the right sign). Its mean signed error is -9.8%, and its largest is 3.71 Å². Its differences between related molecules are 38% off, and 10 of the 11 that are clearly not zero have the right sign. On those 13, BEB on G₀W₀'s levels is off by 22.7%, and misses the limits too. On 7 more (alcohols, oxides of nitrogen and C2H2), which are too few to judge, the two are off by 12.5% and 20.6%, or 16.1% and 19.5% with a rough value for SiMe4.", "The rates, and the cross sections away from the peak, aren't checked.", "On 240 measured photoelectron bands up to 20 eV, of 50 small closed-shell molecules with no metal (matched in order), G₀W₀ is off by a mean of 0.24 eV (1.6%) and at most 1.0 eV, which passes the limit of 3% that was set beforehand. On 58 measured first bands of closed shells, many with heavy atoms, G₀W₀ is off by a mean of 0.15 eV (1.3%) and at most 0.5 eV, which passes the limit of 3% that was set beforehand. Radicals' aren't checked.", "On 16 measured polarisabilities (of hydrides, halides, three metallocenes and OsO4), ωB97M-V is off by a mean of 0.31 Å³ (3.6%), which passes the limit of 6% that was set beforehand, as do its trends. It had no case like this one, so this counts as unchecked."], "vertical_ionisation_energy_eV": {"ωB97M-V": 6.94, "PBE0-D3(BJ)": 7.09, "r²SCAN-D4": 7.12, "B2GP-PLYP-D3(BJ)": 7.02, "CCSD(T)": 7.04}, "Hartree–Fock_orbitals_[binding_eV,kinetic_eV,electrons]": [[7.8, 14.4, 1, "moved to the ionisation energy"], [9.6, 25.4, 1], [10.3, 24.0, 1], [12.6, 34.0, 4], [12.8, 13.4, 1], [13.7, 13.2, 1], [13.9, 28.2, 2], [14.5, 26.4, 4], [16.1, 25.5, 4], [17.0, 21.5, 2], [20.1, 33.7, 2], [25.2, 34.5, 4], [29.2, 34.0, 2], [305.2, 435.9, 8]], "BEB_cross_section_Å²": {"8 eV": 0.268, "10 eV": 0.786, "12 eV": 1.46, "15 eV": 2.96, "20 eV": 6.34, "30 eV": 11.0, "50 eV": 14.4, "70 eV": 14.8, "100 eV": 14.1, "200 eV": 10.8, "500 eV": 6.15, "1000 eV": 3.68}, "its_peak": {"eV": 66, "Å²": 14.8}, "BEB_rate_coefficient_for_Maxwellian_electrons_m³_per_s": {"kT = 2 eV": {"value": 9.6e-16, "with_the_methods'_highest_and_lowest_ionisation_energies": [8.7e-16, 9.6e-16]}, "kT = 3 eV": {"value": 5.1e-15, "with_the_methods'_highest_and_lowest_ionisation_energies": [4.8e-15, 5.1e-15]}, "kT = 5 eV": {"value": 2.6e-14, "with_the_methods'_highest_and_lowest_ionisation_energies": [2.5e-14, 2.6e-14]}, "kT = 10 eV": {"value": 1.2e-13, "with_the_methods'_highest_and_lowest_ionisation_energies": [1.1e-13, 1.2e-13]}}, "on_G₀W₀'s_levels": {"G₀W₀_levels_[binding_eV,kinetic_eV,electrons,make-up]": [[7.4, 14.9, 1, "53% Al 3p, 20% Al 3s"], [9.2, 25.7, 1, "48% C 2p, 29% H 1s"], [9.7, 24.5, 1, "43% C 2p, 33% H 1s"], [11.8, 34.7, 4, "75% C 2p, 22% H 1s"], [12.3, 13.6, 1, "49% H 1s, 32% Al 3s"], [12.9, 13.9, 1, "46% H 1s, 35% Al 3s"], [13.2, 28.9, 2, "56% C 2p, 42% H 1s"], [13.7, 26.9, 4, "60% C 2p, 36% H 1s"], [15.1, 26.1, 4, "68% C 2p, 28% H 1s"], [15.7, 21.6, 2, "66% C 2p, 24% H 1s"], [18.0, 34.3, 2, "40% C 2p, 30% C 2s"], [22.3, 35.4, 4, "48% C 2s, 34% H 1s"], [25.1, 34.7, 2, "64% C 2s"], [279.3, 435.5, 8, "99% C 1s", "DFT's"]], "BEB_cross_section_Å²": {"8 eV": 0.117, "10 eV": 0.629, "12 eV": 1.36, "15 eV": 3.28, "20 eV": 7.18, "30 eV": 12.3, "50 eV": 15.8, "70 eV": 16.2, "100 eV": 15.3, "200 eV": 11.6, "500 eV": 6.61, "1000 eV": 3.95}, "its_peak": {"eV": 64, "Å²": 16.2}, "BEB_rate_coefficient_for_Maxwellian_electrons_m³_per_s": {"kT = 2 eV": 8.4e-16, "kT = 3 eV": 5.1e-15, "kT = 5 eV": 2.8e-14, "kT = 10 eV": 1.3e-13}, "agreement": "Its first level, at 7.43 eV, is 7% above ωB97M-V's vertical ionisation energy. Its peak is 9% above that on Hartree–Fock's levels, and its rate at kT = 3 eV is within 1% of theirs."}, "in_ωB97M-V": {"dipole_moment_D": 0.69, "mean_polarisability_Å³": 14.1}, "atoms_in_ωB97X-D3(BJ)_Å": "Al 0.000 0.000 0.000; H 0.437 0.986 1.203; C 1.230 1.491 -2.081; C 1.205 0.034 -1.589; C 2.603 -0.360 -1.081; C 0.776 -0.898 -2.726; H 1.533 2.193 -1.285; H 0.246 1.817 -2.461; H 1.953 1.610 -2.912; H 2.943 0.290 -0.257; H 3.351 -0.275 -1.893; H 2.634 -1.404 -0.722; H 0.745 -1.952 -2.403; H -0.226 -0.643 -3.110; H 1.482 -0.834 -3.577", "run_times": ["ωB97X-D3(BJ) relaxations of a neutral species, with its vibrations, and its single points in four functionals and with spin–orbit coupling, and its ions at that structure, its Hartree–Fock orbitals and its dipole in small fields, in PySCF (15 atoms): 590 s on 4 vCPUs (Intel Xeon).", "ωB97X-D3(BJ) single points of a neutral and its cation, with the neutral's Hartree–Fock orbitals and G0W0 levels, in PySCF (15 atoms): 121 s on 4 vCPUs (Intel Xeon)."]}